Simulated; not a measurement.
{"material": "amorphous SiO₂/largely crystalline HfO₂ with an oxide layer of 50% Lu and 50% Y", "family": "dipole layers between amorphous silica and largely crystalline hafnia", "design": {"dopant": "Lu", "codopant": "Y", "share": 50}, "added_cations_1e14_per_cm2": {"Lu": 3.63, "Y": 3.63}, "method": "Learned potentials made this structure. NEP89 quenched the two films, and PET-MAD relaxed them, and then, with every mass set to 25 u, melted the middle of the stack at 5000 K, held it at 3200 K for 4.5 ps, cooled it to 1400 K in 9 ps and then to 100 K, and relaxed it. r²SCAN at 500 eV (PAW, Γ point, dipole correction) then relaxed it for up to 12 steps, towards 0.12 eV/Å. Atoms tagged 0 stayed where the potentials put them, and those tagged 2 moved as one body. The undoped stacks' and crystalline oxides' values were calculated beforehand in the DFT code, with the same PAW files. A threshold shift is the vacuum step of a blank, which is the same stack with a layer of HfO₂, less this stack's.", "check_against_measurements": "This method missed its check: for six elements, differences between mean shifts were 0.32 V off, where 0.25 was allowed and predicting no change gives 0.44. That supports a large change's direction, and not its size. The other quantities are unchecked. No measured shift was compared for Lu. Measured with Y alone, in other stacks: −0.14 V for 0.1 nm of its oxide, and −0.22 V for 0.7 nm (Zheng et al., IEEE Transactions on Electron Devices, 2022).", "limits": "There is no silicon channel, gate metal or fixed charge, and the layer was put at the interface by hand. The potentials have no explicit long-range electrostatics. PET-MAD's energies favour large dipoles more than r²SCAN's do, so it probably exaggerates differences between layers. The slab's free faces can set its gap. The melt's height is fixed by an assumed volume for each oxide, which the added thickness mostly repeats.", "note": "This is one small glass. Its step scatters from glass to glass by 0.6 to 1.2 V, depending on the layer, so only the mean of many is a prediction. A state's shares are as the DFT code divides it among the atoms, and another division would give other shares.", "zero_of_the_shifts": "The blank only adds HfO₂ to HfO₂, which should shift nothing, yet its vacuum step lies 0.26 ± 0.05 V from that of the stack with no layer, for an unknown cause. So the zero of these shifts is unsure by about that much, and those from the blank were mostly more negative than the measured ones.", "threshold_shift_of_all_cells_V": {"mean": -0.373, "standard_error": 0.077, "cells": 128, "mean_from_the_stack_with_no_layer": -0.108}, "r2SCAN": {"vacuum_step_hafnia_less_silica_eV": -1.416, "slab_gap_eV": 3.917, "highest_filled_state_shares": {"O": 0.94, "Si": 0.03, "Hf": 0.0, "Lu": 0.02, "Y": 0.01}, "lowest_empty_state_shares": {"O": 0.41, "Si": 0.0, "Hf": 0.48, "Lu": 0.01, "Y": 0.09}, "threshold_shift_V": 0.466, "largest_force_left_eV_per_angstrom": 0.064, "dopants": {"Lu": {"effective_coordination_number": 5.18, "oxygen_bond_angstrom": 2.216, "share_of_its_oxygens_on_Si": 0.47, "share_of_its_oxygens_on_Hf": 0.59}, "Y": {"effective_coordination_number": 5.02, "oxygen_bond_angstrom": 2.237, "share_of_its_oxygens_on_Si": 0.45, "share_of_its_oxygens_on_Hf": 0.65}}, "Si_O_Si_bridges": 40, "oxygens_on_one_Si": 16, "O_O_bonds": 0}, "structure_from_the_learned_potentials": {"cell_angstrom": [10.5, 10.5, 29.0], "elements": "O O O O Si O O Si O O O Si O O Si O O Si O O O O O O O O O O Si O Si O Si O O Si O Si O O O O Si O Si O O Si O O Si Si Si O O Si O O O O O Si Si O Si Si O Si Si Si O O O O O O O O O O Hf Hf Hf Hf Hf O Hf O O Hf Hf O O O O O O O O Hf O O O Hf Hf O Hf O O Hf Hf O Hf O O Hf O O O O O O Hf O O Hf Hf Hf O O Hf Hf Hf O Hf O O O O O O O O O O O Lu Lu O Y O Y O Y O Y O Lu O O O Lu O O", "tags": "01000010101100001000110010110110011101110110101010101000111111100011011021212121222121112212122222112212122111122221211112211211211122221111122111111111111111111111", "positions_angstrom": [[1.927, 1.31, 7.633], [5.873, 8.632, 13.862], [3.949, 4.829, 5.862], [0.362, 1.265, 5.512], [1.901, 1.433, 6.0], [4.692, 8.739, 5.378], [6.85, 7.07, 11.773], [2.369, 4.428, 5.992], [4.885, 6.137, 15.681], [0.579, 6.617, 7.436], [2.476, 6.542, 9.922], [5.032, 7.264, 16.775], [9.398, 4.539, 7.213], [5.057, 4.369, 8.063], [8.849, 8.543, 6.058], [2.846, 0.21, 5.486], [0.541, 9.478, 12.197], [0.757, 1.27, 8.75], [10.086, 7.746, 5.337], [2.122, 8.178, 5.857], [1.135, 2.616, 12.423], [0.896, 5.831, 12.151], [7.41, 8.107, 5.425], [7.438, 3.297, 8.438], [5.327, 2.673, 9.973], [5.612, 6.641, 6.672], [4.763, 8.03, 9.65], [2.543, 8.915, 10.725], [5.364, 5.053, 6.632], [2.472, 4.203, 10.872], [3.798, 2.605, 14.452], [6.166, 9.104, 7.496], [8.04, 3.655, 6.961], [3.193, 1.595, 10.973], [0.294, 5.134, 9.57], [8.924, 8.131, 9.28], [9.86, 1.13, 7.945], [7.987, 4.229, 13.005], [4.153, 2.928, 16.022], [0.924, 2.496, 9.77], [2.357, 2.89, 5.439], [8.087, 9.202, 10.131], [7.552, 5.988, 10.822], [6.804, 4.389, 6.151], [1.957, 2.695, 11.001], [1.598, 4.3, 7.448], [5.693, 0.774, 11.701], [5.981, 8.136, 6.188], [8.554, 5.072, 11.738], [1.528, 5.65, 5.237], [4.735, 1.282, 10.466], [9.491, 1.085, 6.358], [6.09, 3.834, 9.186], [8.904, 10.156, 5.906], [3.611, 9.394, 7.684], [0.962, 7.053, 5.919], [8.938, 3.991, 17.341], [10.471, 8.126, 9.917], [8.353, 6.626, 9.582], [0.844, 0.033, 9.748], [6.406, 4.998, 10.238], [6.418, 1.648, 12.914], [3.501, 7.59, 10.637], [8.875, 8.168, 7.632], [4.966, 9.235, 8.575], [0.256, 5.11, 7.951], [3.94, 7.04, 12.048], [1.483, 5.493, 10.635], [3.306, 9.262, 6.084], [0.955, 9.206, 10.621], [4.989, 0.144, 9.377], [8.444, 2.309, 6.138], [2.591, 6.514, 23.701], [4.904, 6.828, 18.407], [2.587, 1.265, 23.704], [9.711, 0.205, 20.127], [6.088, 8.954, 23.759], [1.027, 3.241, 19.024], [4.336, 1.305, 21.749], [7.265, 0.479, 13.584], [9.589, 5.143, 22.229], [4.339, 2.558, 23.333], [0.84, 7.807, 23.331], [0.826, 5.267, 19.378], [7.838, 7.807, 23.331], [9.987, 1.018, 15.083], [0.81, 1.285, 19.382], [2.612, 0.354, 19.948], [7.838, 1.307, 21.748], [0.839, 2.557, 23.332], [1.063, 4.508, 13.787], [2.589, 8.955, 23.763], [8.117, 8.707, 19.228], [0.84, 4.028, 21.943], [0.835, 1.306, 21.747], [2.589, 3.706, 23.761], [9.588, 6.511, 23.701], [7.836, 6.557, 21.746], [7.091, 2.134, 18.797], [10.458, 10.21, 16.578], [6.087, 6.514, 23.701], [9.589, 3.703, 23.754], [4.067, 2.914, 18.871], [2.591, 10.393, 22.234], [8.597, 7.699, 17.587], [6.088, 1.265, 23.704], [6.089, 5.144, 22.23], [7.686, 6.254, 18.538], [9.48, 4.831, 20.081], [8.093, 0.295, 18.981], [1.421, 7.216, 16.736], [7.838, 9.28, 21.943], [6.089, 10.394, 22.233], [9.589, 8.951, 23.754], [6.089, 3.705, 23.758], [9.204, 2.831, 15.759], [4.337, 6.555, 21.744], [4.775, 0.639, 17.577], [7.32, 2.107, 15.889], [10.487, 6.756, 18.193], [6.108, 5.124, 20.168], [4.338, 4.028, 21.944], [4.338, 7.806, 23.331], [2.936, 1.212, 14.573], [2.697, 5.247, 20.129], [7.839, 2.558, 23.332], [4.44, 1.03, 19.577], [7.827, 4.279, 18.923], [4.339, 9.278, 21.944], [2.128, 5.45, 17.628], [5.838, 2.452, 17.103], [4.463, 4.956, 19.098], [9.59, 10.393, 22.232], [0.843, 9.28, 21.945], [2.589, 5.143, 22.231], [7.838, 4.03, 21.942], [1.296, 9.505, 14.969], [6.071, 10.351, 20.022], [5.992, 4.301, 17.767], [9.749, 1.231, 17.919], [1.373, 9.088, 17.552], [9.589, 1.261, 23.704], [0.838, 6.554, 21.747], [3.63, 8.164, 16.602], [7.432, 2.796, 12.419], [2.966, 3.902, 13.947], [7.164, 9.145, 12.058], [0.098, 7.966, 13.761], [1.691, 1.088, 17.398], [1.029, 0.692, 13.534], [6.875, 4.971, 13.834], [5.393, 6.55, 13.559], [8.643, 8.625, 13.616], [2.187, 3.255, 17.067], [5.18, 2.344, 13.689], [6.541, 7.488, 19.991], [9.958, 8.071, 16.038], [3.074, 10.203, 16.409], [9.331, 3.918, 13.966], [0.725, 3.445, 15.531], [1.105, 6.279, 14.871], [7.317, 9.456, 15.054], [8.44, 9.835, 17.067], [6.548, 8.013, 16.705]]}, "structure_after_r2SCAN": {"cell_angstrom": [10.5, 10.5, 29.0], "elements": "O O O O Si O O Si O O O Si O O Si O O Si O O O O O O O O O O Si O Si O Si O O Si O Si O O O O Si O Si O O Si O O Si Si Si O O Si O O O O O Si Si O Si Si O Si Si Si O O O O O O O O O O Hf Hf Hf Hf Hf O Hf O O Hf Hf O O O O O O O O Hf O O O Hf Hf O Hf O O Hf Hf O Hf O O Hf O O O O O O Hf O O Hf Hf Hf O O Hf Hf Hf O Hf O O O O O O O O O O O Lu Lu O Y O Y O Y O Y O Lu O O O Lu O O", "tags": "01000010101100001000110010110110011101110110101010101000111111100011011021212121222121112212122222112212122111122221211112211211211122221111122111111111111111111111", "positions_angstrom": [[1.927, 1.31, 7.633], [6.003, 8.447, 13.862], [3.949, 4.829, 5.862], [0.362, 1.265, 5.512], [1.901, 1.433, 6.0], [4.692, 8.739, 5.378], [6.992, 6.956, 11.748], [2.369, 4.428, 5.992], [5.137, 5.912, 15.581], [0.579, 6.617, 7.436], [2.565, 6.489, 9.885], [5.31, 7.048, 16.66], [9.398, 4.539, 7.213], [5.057, 4.369, 8.063], [8.849, 8.543, 6.058], [2.846, 0.21, 5.486], [0.623, 9.339, 12.114], [0.757, 1.27, 8.75], [10.086, 7.746, 5.337], [2.122, 8.178, 5.857], [1.226, 2.522, 12.395], [0.96, 5.865, 12.121], [7.41, 8.107, 5.425], [7.438, 3.297, 8.438], [5.336, 2.67, 9.977], [5.612, 6.641, 6.672], [4.834, 8.014, 9.637], [2.608, 8.883, 10.62], [5.364, 5.053, 6.632], [2.505, 4.187, 10.922], [4.077, 2.496, 14.302], [6.166, 9.104, 7.496], [8.04, 3.655, 6.961], [3.259, 1.55, 10.992], [0.336, 5.118, 9.568], [8.982, 8.074, 9.252], [9.86, 1.13, 7.945], [8.202, 4.085, 12.882], [4.459, 2.774, 15.868], [0.982, 2.496, 9.756], [2.357, 2.89, 5.439], [8.169, 9.138, 10.12], [7.663, 5.884, 10.768], [6.804, 4.389, 6.151], [2.026, 2.66, 10.977], [1.598, 4.3, 7.448], [5.834, 0.707, 11.606], [5.981, 8.136, 6.188], [8.704, 4.932, 11.589], [1.528, 5.65, 5.237], [4.803, 1.257, 10.456], [9.491, 1.085, 6.358], [6.092, 3.824, 9.177], [8.904, 10.156, 5.906], [3.611, 9.394, 7.684], [0.962, 7.053, 5.919], [9.289, 3.763, 17.16], [10.552, 8.077, 9.809], [8.427, 6.559, 9.525], [0.862, 0.033, 9.754], [6.439, 4.964, 10.24], [6.646, 1.529, 12.796], [3.57, 7.557, 10.606], [8.875, 8.168, 7.632], [4.966, 9.235, 8.575], [0.256, 5.11, 7.951], [4.006, 7.037, 12.029], [1.533, 5.484, 10.61], [3.306, 9.262, 6.084], [1.013, 9.152, 10.534], [4.991, 0.152, 9.335], [8.444, 2.309, 6.138], [2.978, 6.211, 23.469], [5.214, 6.59, 18.278], [2.974, 0.962, 23.472], [10.095, -0.082, 19.907], [6.476, 8.651, 23.527], [1.38, 2.976, 18.845], [4.723, 1.001, 21.517], [7.377, 0.301, 13.492], [9.977, 4.84, 21.997], [4.726, 2.255, 23.101], [1.227, 7.503, 23.099], [1.188, 5.02, 19.193], [8.225, 7.504, 23.099], [10.303, 0.84, 14.898], [1.182, 1.007, 19.155], [2.998, 0.073, 19.719], [8.225, 1.004, 21.516], [1.226, 2.253, 23.1], [1.294, 4.37, 13.676], [2.977, 8.652, 23.531], [8.498, 8.449, 19.052], [1.228, 3.725, 21.711], [1.222, 1.003, 21.515], [2.977, 3.403, 23.529], [9.975, 6.208, 23.469], [8.223, 6.254, 21.514], [7.412, 1.882, 18.602], [10.749, 10.001, 16.375], [6.474, 6.21, 23.469], [9.976, 3.399, 23.522], [4.452, 2.637, 18.669], [2.979, 10.09, 22.002], [8.952, 7.456, 17.419], [6.476, 0.962, 23.472], [6.476, 4.84, 21.998], [8.034, 6.004, 18.336], [9.841, 4.565, 19.87], [8.442, 0.043, 18.813], [1.755, 7.014, 16.597], [8.226, 8.977, 21.711], [6.476, 10.09, 22.001], [9.977, 8.648, 23.522], [6.477, 3.402, 23.526], [9.499, 2.635, 15.563], [4.724, 6.252, 21.512], [5.116, 0.384, 17.326], [7.62, 1.911, 15.684], [10.825, 6.533, 18.033], [6.479, 4.849, 19.954], [4.726, 3.725, 21.712], [4.726, 7.502, 23.099], [3.254, 1.081, 14.393], [3.064, 4.939, 19.924], [8.227, 2.255, 23.1], [4.812, 0.752, 19.34], [8.177, 4.028, 18.732], [4.726, 8.975, 21.712], [2.457, 5.223, 17.461], [6.15, 2.233, 16.914], [4.824, 4.684, 18.903], [9.978, 10.09, 21.999], [1.23, 8.976, 21.713], [2.977, 4.84, 21.999], [8.226, 3.726, 21.71], [1.621, 9.339, 14.781], [6.441, 10.052, 19.796], [6.344, 4.075, 17.566], [10.075, 1.005, 17.733], [1.656, 8.916, 17.381], [9.976, 0.958, 23.472], [1.225, 6.251, 21.515], [3.897, 7.936, 16.507], [7.742, 2.606, 12.321], [3.216, 3.776, 13.81], [7.277, 9.02, 12.028], [0.284, 7.758, 13.624], [2.031, 0.886, 17.181], [1.348, 0.516, 13.367], [7.06, 4.811, 13.68], [5.523, 6.369, 13.459], [8.808, 8.459, 13.568], [2.489, 3.045, 16.879], [5.457, 2.33, 13.524], [6.885, 7.236, 19.78], [10.288, 7.879, 15.868], [3.369, 9.987, 16.185], [9.553, 3.836, 13.849], [1.002, 3.275, 15.362], [1.401, 6.106, 14.772], [7.496, 9.288, 15.002], [8.741, 9.613, 16.902], [6.811, 7.801, 16.614]]}, "run_times": ["melt and quench of 2 cells with the learned potential PET-MAD, 64 runs (164 atoms): 2,047 to 5,212 s each on 4 vCPUs (AMD EPYC, Intel Xeon).", "r²SCAN relaxation, 128 runs (164 atoms): 135 to 1,045 s each on 16 vCPUs (AMD EPYC, Intel Xeon).", "HSE06 single point, 4 runs (164 atoms): 810 to 1,024 s each on 16 vCPUs (Intel Xeon)."]}